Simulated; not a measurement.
{"formula": "HfPd6Al5", "space_group": "Immm", "property": "Bader charges", "method": {"name": "r²SCAN, with Bader's analysis of the density", "program": "our DFT code", "known_error": "In our tests on over 100 crystals, our DFT code's and VASP's mean charges of an element differed by 0.01 e in the median, and by about 0.3 e at most, in perchlorates, where our DFT code's match a calculation with all the electrons."}, "notes": ["Sites are numbered by element in the order of the structure's list, and are given only where an element's atoms differ by 0.05 e or more.", "A Bader charge is not an oxidation state: in a salt it's usually smaller, and in an alloy it also counts how the atoms share the space.", "Our own script averages the atoms' charges, and gives any maximum of the density on a bond between two like atoms of a non-metal or metalloid to those atoms.", "Electrons between the atoms, as in an electride, count as an atom's unless the density has a maximum there.", "The values leave out spin–orbit coupling."], "values": {"mean_charges_e": {"Hf": 1.77, "Pd": -1.67, "Al": 1.65}, "charges_of_unlike_sites_e": {"Al1": 1.6, "Al2": 1.77, "Al3": 1.55}, "mean_basin_volumes_Å3": {"Hf": 12.3, "Pd": 21.6, "Al": 7.6}}, "structure": {"cell": {"a": 4.378, "b": 6.256, "c": 13.105}, "sites": [["Hf", "2a", 0, 0, 0], ["Pd", "4h", 0, 0.2378, 0.5], ["Pd", "8l", 0, 0.2549, 0.1697], ["Al", "2d", 0.5, 0, 0.5], ["Al", "4i", 0, 0, 0.3321], ["Al", "4j", 0.5, 0, 0.1658]], "relaxed_in": "r²SCAN", "starting_structure": "a calculated one from the Alexandria database"}, "ground_state": {"method": "r²SCAN", "program": "our DFT code", "energy_above_hull_meV_per_atom": 63, "magnetic_order": "none"}, "run_times": {"this_property": ["Our DFT code, r²SCAN single point with Bader charges (12 atoms, 480 k-points): 43 s on 4 vCPUs (AMD EPYC)."]}}